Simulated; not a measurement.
{"formula": "LaMgRu", "space_group": "Cmce", "property": "relaxed structure and formation energy", "method": {"name": "r²SCAN", "program": "dft", "known_error": "On alloys and other crystals with few anions or none in our tests, it missed measured formation enthalpies by 0.05 eV per atom and volumes by 1.5% on average. Its competing phases and elements may have used any of our builds. Put on one zero, their energies agreed within 0.13 meV per atom in nine of ten, but about one magnetic run in fifty ended in another state."}, "notes": ["A learned potential took the relaxation's first steps, and DFT finished it. No distortion of lower symmetry was looked for, except any that an order of spins or orbitals brings, so the crystal may be unstable against one.", "The hull is built from a list of measured and predicted phases of these elements, in the same method. Most of those were relaxed by a learned potential and then loosely by DFT, which in a few left the potential's cell as it was.", "In our tests the cohesive energies of 22 transition metals missed by 0.4 eV per atom on average, and a compound carries its elements' errors in proportion.", "The states at the Fermi level are averaged over about 0.1 eV.", "The formation energy is relative to double hcp La, hcp Mg and hcp Ru.", "Our list of phases has no other structure of this formula, so none was compared."], "structure": {"cell": {"a": 6.653, "b": 11.827, "c": 7.346}, "sites": [["La", "8f", 0, 0.207, 0.0959], ["Mg", "8e", 0.25, 0.4739, 0.25], ["Ru", "8f", 0, 0.1095, 0.4822]], "relaxed_in": "r²SCAN", "before_relaxation": {"source": "a calculated one from the Open Quantum Materials Database", "space_group": "Cmce", "cell": {"a": 6.435, "b": 12.002, "c": 7.417}, "sites": [["La", "8f", 0, 0.2047, 0.1024], ["Mg", "8e", 0.25, 0.4673, 0.25], ["Ru", "8f", 0, 0.1099, 0.4694]]}}, "values": {"formation_energy_eV_per_atom": -0.24, "energy_above_hull_meV_per_atom": 0, "cohesive_energy_eV_per_atom": 4.22, "band_gap_eV": 0.0, "states_at_fermi_level_per_eV_per_atom": 0.67, "unenhanced_sommerfeld_coefficient_mJ_per_K2_per_mol_of_atoms": 1.57, "density_g_per_cm3": 6.07, "volume_Å3_per_atom": 24.09, "magnetic_order": "none", "dimensions_of_bonding": 3, "is_polar": false, "nearest_neighbours_Å": {"La–Ru": 2.33, "Mg–Ru": 2.76}, "neighbours": {"La": "4 Ru (1 at 2.33, 1 at 3.06 and 2 at 3.57 Å), 6 Mg (2 at 3.41, 2 at 3.71 and 2 at 3.74 Å) and 6 La (2 at 3.75, 2 at 3.81 and 2 at 4.02 Å)", "Mg": "4 Ru (2 at 2.76 and 2 at 2.87 Å), 2 Mg at 3.33 Å and 2 La at 3.41 Å", "Ru": "4 La (1 at 2.33, 1 at 3.06 and 2 at 3.57 Å), 1 Ru at 2.60 Å and 4 Mg (2 at 2.76 and 2 at 2.87 Å)"}, "lowest_mixture_of_other_formulas": [{"formula": "La5Mg2Ru3", "space_group": "I2_13", "share_of_atoms": 0.667, "formation_energy_eV_per_atom": -0.284, "structure_is_by_analogy": true}, {"formula": "Mg3Ru2", "space_group": "P4_132", "share_of_atoms": 0.333, "formation_energy_eV_per_atom": -0.138, "structure_is_from": "the Materials Project"}], "energy_above_that_mixture_meV_per_atom": -5}, "notes_on_the_results": {"notes": ["The relaxed crystal is itself among the listed phases, one from OQMD.", "No lower state came from starting with parallel spins."]}, "run_times": {"relaxation_and_ground_state": ["The learned potential PET-MAD, first guess at the structure, which DFT may not use (12 atoms): 18 s on 4 vCPUs (AMD EPYC).", "r²SCAN single point, 4 runs (12 atoms): from 17 s (135 k-points, light settings) to 36 s (135 k-points, spin-polarised, light settings) on 4 vCPUs (AMD EPYC), summing to 1.8 min.", "r²SCAN single point (12 atoms, 300 k-points): 11 s on 16 vCPUs (AMD EPYC).", "r²SCAN relaxation (12 atoms, 144 k-points, 6 steps): 18 s on 16 vCPUs (AMD EPYC).", "r²SCAN single point with band energies (12 atoms, 180 k-points, bands at 137 k-points): 17 s on 16 vCPUs (AMD EPYC).", "Together these used 21 vCPU-minutes."]}}